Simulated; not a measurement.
{"formula": "Sc4C3", "space_group": "I-43d", "property": "point defect", "of": {"defect": "Zr on Sc's site"}, "method": {"name": "HSE06 supercell at one k-point, with the atoms held where r²SCAN left them after a search in PBEsol, and corrected for its size", "program": "VASP 6.6.1, with our DFT code for the band gap and the permittivities, our DFT code for the step to the valence-band top, and pydefect 0.10.1 for the correction", "known_error": "Twenty donors' levels were 0.13 eV from measured ones on average, but the eight deeper than 0.1 eV were 0.3 off and the worst 1.2. Any check of this hybrid's levels against measurement, here or in the notes, used r²SCAN's step from the supercell's highest filled level to the valence-band top. None was repeated with the hybrid's own step, which is used here. That step is calculated in our DFT code, and is taken to be the same in VASP."}, "notes": ["Each charge's spin was chosen in PBEsol, at a k-point that splits degenerate levels, so a higher one may be the true one. Only the nearest neighbours are listed, so longer bonds may be left out.", "The remaining notes are on the crystal's structure and ground state.", "In an intermetallic compound, boride, carbide or silicide of a transition metal, the gap in r²SCAN can be too wide as well as too narrow."], "caution": "Some of these results are doubtful; see the notes after them.", "structure": {"cell": {"a": 7.203}, "sites": [["Sc", "16c", 0.0491, 0.0491, 0.0491], ["C", "12a", 0.375, 0, 0.25]], "relaxed_in": "r²SCAN", "starting_structure": "a calculated one from the Materials Project"}, "values": {"host_band_gap_eV": 1.01, "stable_charges": [1, 0], "further_charges_may_be_stable": true, "transition_levels": [{"charges": "+1/0", "above_valence_band_eV": null, "below_conduction_band_eV": null}]}, "ground_state": {"method": "r²SCAN", "program": "our DFT code", "energy_above_hull_meV_per_atom": 0, "magnetic_order": "none"}, "notes_on_the_results": {"notes": ["Charges from +1 to −3 were calculated, in a supercell of 56 atoms whose images lie 10.2 Å apart. There, at one mean-value k-point, away from Γ, VASP relaxed 16 defect structures with PBEsol, and then, with r²SCAN, the best at each charge that the defect held. A relaxation stops, often at its first step in the second functional, once it is predicted to gain under 4 meV more in the first or 8 meV in the second, and that gain is counted. One that runs out of steps may have up to 50 meV left. The size correction (after Kumagai and Oba) uses a static permittivity of 52.", "VASP then ran HSE06 on four of the defect's structures and on the perfect cell, with the atoms held. Those are the states that were stable in r²SCAN or might become so, and the hybrid hasn't tested any other charge. The valence-band top is the perfect cell's highest level, moved by HSE06's own step from its k-point to the true top, and the gap of 1.0 eV is HSE06's by our DFT code. The step from the perfect cell's highest filled level to the valence-band top is 0.75 eV, by two HSE06 runs in our DFT code on r²SCAN's structures: the perfect supercell at its one k-point, and the crystal's own cell on a k-mesh. Having only one k-point shifts that level, usually downwards through the exact exchange, and counting the step from it cancels that error.", "A carrier is widely spread in the hybrid. In so small a cell its exchange with itself and the size correction then make its level too deep, so that isn't settled.", "A charge of −1 isn't counted, since its last carriers are probably the band's own, which only so small a cell holds near the defect.", "As the Fermi level rises through the gap, the defect's charge seems to go from +1 to 0, then −1. (+1/0) isn't settled, and came out 0.95 eV above the valence-band top and 0.06 eV below the conduction-band bottom. (0/−1) isn't settled, and came out 1.00 eV above the valence-band top and 0.01 eV below the conduction-band bottom.", "At a charge of +1, it has 3 C at 2.22 Å, where Sc had 3 C at 2.25 Å. At a charge of 0, with one unpaired electron, it has 4 C at 2.22 to 2.68 Å, where Sc had 4 C at 2.25 to 2.78 Å. At a charge of −1, with two unpaired electrons, it has 6 C at 2.25 to 2.71 Å, where Sc had 6 C at 2.25 to 2.78 Å.", "At a charge of 0 and −1 a carrier has a wide orbital, which in so small a cell gains up to 0.18 eV too much by exchange with itself, so it may be bound that much less.", "Where Zr has a partly filled d or f shell, its levels are less sure, since its structures and spins are r²SCAN's, and a hybrid too can misplace such a shell. At a charge of −1 each of the search's usual starting structures that settled in PBEsol left the extra electrons in its conduction band, which lies too low, or just below it, in an orbital that reaches far from the defect. In the perfect supercell, none of nine other k-points puts the lowest empty level as much as 0.05 eV higher than the usual one does, so none was used to try again. A DX centre isn't ruled out."]}, "run_times": {"this_property": ["Our DFT code, r²SCAN single point (14 atoms, 4×4×4 k-mesh): 8 s on 4 vCPUs (AMD EPYC).", "Our DFT code, HSE06 single point with band energies (14 atoms, 5×5×5 k-mesh, bands at 2 k-points): 63 s on 16 vCPUs (AMD EPYC).", "Our DFT code, r²SCAN single point with band energies (14 atoms, 5×5×5 k-mesh, bands at 4 k-points): 8 s on 4 vCPUs (AMD EPYC).", "Our DFT code, r²SCAN DFPT Γ-point phonons, permittivity and Born charges with their ground state (14 atoms, 6×6×6 k-mesh, 10×10×10 k-mesh for the density and further k-points of its own for the field's response): 57 s on 16 vCPUs (AMD EPYC).", "pydefect, finite-size charge corrections, 21 runs: 2 to 3 s each on 4 vCPUs, summing to 44 s.", "Our DFT code, HSE06 single point of the perfect supercell for the step to the valence-band top (56 atoms, 1 k-point): 11 s on 16 vCPUs (Intel Xeon).", "Our DFT code, HSE06 single point with band edges for the step to the valence-band top (14 atoms, 125 k-points): 17 s on 16 vCPUs (Intel Xeon).", "Its runs, timed or not, include those on the perfect crystal, and the semilocal search for the defect's structures."]}}